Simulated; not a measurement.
{"formula": "C20H28Ag2N4O10S2", "space_group": "P-1", "property": "Bader charges", "method": {"name": "r²SCAN+rVV10, with Bader's analysis of the density", "program": "our DFT code", "known_error": "In our tests on over 100 crystals, our DFT code's and VASP's mean charges of an element differed by 0.01 e in the median, and by about 0.3 e at most, in perchlorates, where our DFT code's match a calculation with all the electrons."}, "notes": ["Sites are numbered by element in the order of the structure's list, and are given only where an element's atoms differ by 0.05 e or more.", "A Bader charge is not an oxidation state: in a salt it's usually smaller, and in an alloy it also counts how the atoms share the space.", "Our own script averages the atoms' charges, and gives any maximum of the density on a bond between two like atoms of a non-metal or metalloid to those atoms.", "The remaining notes are on the crystal's structure and ground state.", "r²SCAN+rVV10 puts Cu's and Ag's filled d levels too high, so such a compound's gap is typically 0.6 to 1.1 eV too narrow, and can close."], "values": {"mean_charges_e": {"Ag": 0.61, "C": 0.07, "O": -0.85, "N": -0.22, "H": 0.24, "S": 0.01}, "charges_of_unlike_sites_e": {"C1": -0.1, "C2": -0.02, "C3": 0.54, "C4": 0.54, "C5": -0.03, "C6": -0.02, "C7": -0.1, "C8": -0.02, "C9": -0.05, "C10": -0.06, "O1": -0.52, "O2": -1.25, "O3": -0.58, "O4": -1.27, "O5": -0.6, "N1": -1.31, "N2": 0.87, "H1": 0.07, "H2": 0.62, "H3": 0.09, "H4": 0.1, "H5": 0.62, "H6": 0.1, "H7": 0.09, "H8": 0.08, "H9": 0.07, "H10": 0.09, "H11": 0.62, "H12": 0.07, "H13": 0.1, "H14": 0.63}, "mean_basin_volumes_Å3": {"Ag": 19.6, "C": 10.4, "O": 16.6, "N": 9.8, "H": 4.9, "S": 19.5}}, "structure": {"cell": {"a": 5.011, "b": 10.451, "c": 12.546, "alpha": 81.46, "beta": 77.85, "gamma": 80.76}, "sites": [["Ag", "2i", 0.2087, 0.4081, 0.3545], ["C", "2i", -0.006, 0.1664, 0.5728], ["C", "2i", 0.0675, 0.6413, 0.0336], ["C", "2i", 0.1689, 0.5557, 0.1158], ["C", "2i", 0.1618, 0.3528, 0.7491], ["C", "2i", 0.1616, 0.2683, 0.9372], ["C", "2i", 0.2553, 0.0809, 0.5351], ["C", "2i", 0.2788, 0.3533, 0.6289], ["C", "2i", 0.2785, 0.2654, 0.8267], ["C", "2i", 0.3582, 0.0755, 0.4232], ["C", "2i", 0.3993, 0.0048, 0.6114], ["O", "2i", 0.0134, 0.774, 0.7744], ["O", "2i", 0.1984, 0.9578, 0.1189], ["O", "2i", 0.2805, 0.6755, 0.642], ["O", "2i", 0.3518, 0.9189, 0.8981], ["O", "2i", 0.441, 0.7015, 0.7838], ["N", "2i", 0.0576, 0.5582, 0.2221], ["N", "2i", 0.24, 0.7181, 0.7335], ["H", "2i", 0.0874, 0.8581, 0.3398], ["H", "2i", 0.0119, 0.0042, 0.1245], ["H", "2i", 0.1624, 0.8399, 0.4743], ["H", "2i", 0.1663, 0.6372, 0.9485], ["H", "2i", 0.2403, 0.9287, 0.0458], ["H", "2i", 0.2462, 0.2004, 0.9997], ["H", "2i", 0.2461, 0.1327, 0.3629], ["H", "2i", 0.3439, 0.4812, 0.0974], ["H", "2i", 0.3205, 0.0083, 0.6987], ["H", "2i", 0.3559, 0.4461, 0.5955], ["H", "2i", 0.3918, 0.8377, 0.8644], ["H", "2i", 0.4476, 0.2744, 0.6135], ["H", "2i", 0.4583, 0.1961, 0.8013], ["H", "2i", 0.5255, 0.9572, 0.8825], ["S", "2i", 0.0227, 0.3413, 0.5493]], "relaxed_in": "r²SCAN+rVV10", "starting_structure": "a measured one from the Crystallography Open Database"}, "ground_state": {"method": "r²SCAN+rVV10", "program": "our DFT code", "energy_above_hull_meV_per_atom": 299, "magnetic_order": "none"}, "notes_on_the_results": {"notes": ["The remaining notes are on the crystal's structure and ground state.", "Its volume ends 7% smaller than in the measured structure from which it began. The calculation leaves out thermal and zero-point expansion."]}, "run_times": {"this_property": ["Our DFT code, r²SCAN+rVV10 single point with Bader charges (66 atoms, 72 k-points): 62 s on 16 vCPUs (AMD EPYC)."]}}